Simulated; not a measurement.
{"formula": "Ti2CAs", "space_group": "R3m", "property": "optical response and colour of a metal", "method": {"name": "r²SCAN", "program": "dft", "known_error": "In our tests on 21 metals, its reflectance near 633 nm missed the measured one by 4 percentage points in the median, but by 19 to 28 in copper, TiN and AuAl₂, and in an earlier test by 38 in VN."}, "notes": ["The spectrum is that of independent particles, without local fields or spin–orbit coupling. The free electrons' damping isn't calculated, but taken as 0.1 eV. The transitions between bands are smeared by 0.1 eV, and their lifetimes, which would smooth peaks and dips, are left out.", "A reflectance is a flat surface's at normal incidence, and the colour is that of its mirror reflection in daylight. They and ε are means over polarisations. The film is free-standing and has that mean ε, and the sunlight is AM1.5G. The sphere is far smaller than the wavelength, and a value for a range is a mean over photon energy.", "The lowest plasmon is taken as the first energy at which ε₁ rises through zero with an ε₂ under 2, or under 5 if that zero is sharp. The strongest peak of energy loss can lie far higher. Over 8 eV ε₁ often grazes zero, so the plasmon can be many eV wide, and another zero could have counted. Its energy hasn't been tested against measurement."], "values": {"unscreened_plasma_energy_of_free_electrons_eV": 4.52, "least_unscreened_plasma_energy_over_polarisations_eV": 4.32, "polarisation_of_plasmon_and_onset": "along c", "lowest_plasmon_eV": 19.78, "interband_onset_eV": null, "reflectance_percent": {"450 nm": 47, "550 nm": 48, "633 nm": 50, "650 nm": 51}, "permittivity_at_633_nm": {"ε1": 3.8, "ε2": 19}, "interband_ε2": {"0.5 eV": 30, "0.75 eV": 24, "1 eV": 21, "1.25 eV": 22, "1.5 eV": 24, "2 eV": 19, "3 eV": 16, "5 eV": 13}, "colour_CIELAB": {"L*": 75, "a*": 2, "b*": 1, "C*": 3}, "sunlight_absorbed_by_an_opaque_piece_percent": 47, "daylight_through_a_10_nm_film_percent": 26, "width_of_hyperbolic_range_eV": 0.0, "absorption_of_a_small_sphere_in_water_um2_per_um3": {"400 to 700 nm": 13, "700 to 1350 nm": 5.6}, "mean_interband_ε2_from_800_to_2500_nm": 24}, "structure": {"cell": {"a": 3.162, "c": 18.383}, "sites": [["Ti", "3a", 0, 0, 0], ["Ti", "3a", 0, 0, 0.2089], ["C", "3a", 0, 0, 0.6025], ["As", "3a", 0, 0, 0.7723]], "relaxed_in": "r²SCAN", "starting_structure": "a calculated one from the Alexandria database"}, "ground_state": {"method": "r²SCAN", "program": "dft", "energy_above_hull_meV_per_atom": 78, "magnetic_order": "none"}, "notes_on_the_results": {"notes": ["The free electrons' plasma energy is 4.52 eV (4.3 across c and 4.9 along c). The plasmon is given for light polarised along c, where the crystal conducts best. That polarisation's ε₁ first rises through zero at 1.02 eV, but with an ε₂ of 16 that is too damped to count as a plasmon. The lowest zero that is sharp, or has little loss, is the plasmon at 19.78 eV.", "For light polarised along c, the ε₂ of the transitions between bands is already over 1 at 0.3 eV, the lowest energy that is looked at, so no onset is given. A clear window, in which it stays under 1 just above the plasmon, is looked for only where the plasmon lies under 5 eV.", "The absorption of a small sphere of it in water has no strong, clear peak between 0.5 and 5 eV, but rises to 39 μm² per μm³ by 5 eV. The sphere's plasmon needs ε₁ near −3.5 and a small ε₂.", "From 4.60 eV to 5.15 eV, ε₁ is negative for one polarisation and positive for another, and that is the widest of several such stretches. But to count as hyperbolic it has to be larger in size than ε₂ in both, and no such range is 0.05 eV wide. Within that stretch it comes nearest at 5.00 eV, where ε is −2.5 + 12i across c and 3.2 + 15i along c.", "The remaining notes are on the crystal's structure and ground state.", "Another structure of this formula, one from Alexandria in space group P6_3/mmc, lies 64 meV per atom below the crystal."]}, "run_times": {"this_property": ["r²SCAN single point with independent-particle optics (4 atoms, 1,323 k-points, 50 bands, k·p interpolation between the k-points): 83 s on 4 vCPUs (Intel Xeon)."]}}